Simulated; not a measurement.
{"formula": "C26H32N8O6S2", "space_group": "P-1", "property": "Bader charges", "method": {"name": "r²SCAN+rVV10, with Bader's analysis of the density", "program": "our DFT code", "known_error": "In our tests on over 100 crystals, our DFT code's and VASP's mean charges of an element differed by 0.01 e in the median, and by about 0.3 e at most, in perchlorates, where our DFT code's match a calculation with all the electrons."}, "notes": ["Sites are numbered by element in the order of the structure's list, and are given only where an element's atoms differ by 0.05 e or more.", "A Bader charge is not an oxidation state: in a salt it's usually smaller, and in an alloy it also counts how the atoms share the space.", "Our own script averages the atoms' charges, and gives any maximum of the density on a bond between two like atoms of a non-metal or metalloid to those atoms.", "The remaining notes are on the crystal's structure and ground state.", "In a crystal of molecules, the gap in r²SCAN+rVV10 was typically 35 to 45% narrower than by G₀W₀ in our tests."], "values": {"mean_charges_e": {"C": 0.3, "H": 0.14, "O": -1.3, "N": -1.35, "S": 3.13}, "charges_of_unlike_sites_e": {"C1": -0.02, "C2": -0.02, "C3": 0.56, "C4": 0.53, "C5": -0.01, "C6": 0.54, "C7": 1.63, "C8": -0.03, "C9": -0.02, "C10": -0.22, "C11": -0.02, "C12": 0.48, "C13": 0.47, "H1": 0.08, "H2": 0.47, "H3": 0.48, "H4": 0.07, "H5": 0.08, "H6": 0.12, "H7": 0.07, "H8": 0.06, "H9": 0.03, "H10": 0.06, "H11": 0.02, "H12": 0.05, "H13": 0.05, "H14": 0.06, "H15": 0.07, "H16": 0.52, "O1": -1.39, "O2": -1.12, "O3": -1.39, "N1": -1.32, "N2": -1.29, "N3": -1.31, "N4": -1.47}, "mean_basin_volumes_Å3": {"C": 9.6, "H": 5.9, "O": 16.2, "N": 15.7, "S": 5.8}}, "structure": {"cell": {"a": 7.655, "b": 8.003, "c": 12.461, "alpha": 91.64, "beta": 95.03, "gamma": 104.96}, "sites": [["C", "2i", 0.0021, 0.2656, 0.3509], ["C", "2i", 0.0453, 0.7376, 0.9772], ["C", "2i", 0.0673, 0.7249, 0.0886], ["C", "2i", 0.0784, 0.9068, 0.6892], ["C", "2i", 0.0907, 0.6089, 0.6619], ["C", "2i", 0.1295, 0.3186, 0.0736], ["C", "2i", 0.2385, 0.3853, 0.9122], ["C", "2i", 0.2495, 0.7745, 0.1514], ["C", "2i", 0.2567, 0.9475, 0.742], ["C", "2i", 0.2674, 0.6522, 0.7137], ["C", "2i", 0.3495, 0.8221, 0.7535], ["C", "2i", 0.3934, 0.8417, 0.4532], ["C", "2i", 0.4216, 0.1378, 0.4868], ["H", "2i", 0.0289, 0.4769, 0.6312], ["H", "2i", 0.051, 0.1534, 0.7044], ["H", "2i", 0.1418, -0.0041, 0.3561], ["H", "2i", 0.1384, 0.2988, 0.3916], ["H", "2i", 0.1594, 0.787, 0.9313], ["H", "2i", 0.1571, 0.3159, 0.1603], ["H", "2i", 0.2584, 0.8823, 0.2094], ["H", "2i", 0.2696, 0.6659, 0.1979], ["H", "2i", 0.287, 0.8054, 0.5084], ["H", "2i", 0.3211, 0.0803, 0.7704], ["H", "2i", 0.358, 0.811, 0.0987], ["H", "2i", 0.3167, 0.1113, 0.543], ["H", "2i", 0.3699, 0.7424, 0.3878], ["H", "2i", 0.4174, 0.2552, 0.4454], ["H", "2i", 0.4877, 0.8551, 0.7916], ["H", "2i", 0.5108, 0.5085, 0.9046], ["O", "2i", 0.2937, 0.3451, 0.6631], ["O", "2i", 0.3832, -0.0003, 0.4054], ["O", "2i", 0.4226, 0.427, 0.2799], ["N", "2i", 0.0112, 0.9696, 0.3227], ["N", "2i", 0.0763, 0.3348, 0.8557], ["N", "2i", 0.2731, 0.3824, 0.0196], ["N", "2i", 0.3896, 0.4473, 0.8583], ["S", "2i", 0.387, 0.4972, 0.7295]], "relaxed_in": "r²SCAN+rVV10", "starting_structure": "a measured one from the Crystallography Open Database"}, "ground_state": {"method": "r²SCAN+rVV10", "program": "our DFT code", "energy_above_hull_meV_per_atom": 222, "magnetic_order": "none"}, "notes_on_the_results": {"notes": ["The basins leave out 8% of the cell, where the density is under 0.001 electrons per bohr³."]}, "run_times": {"this_property": ["Our DFT code, r²SCAN+rVV10 single point with Bader charges (74 atoms, 60 k-points): 1.9 min on 16 vCPUs (Intel Xeon)."]}}